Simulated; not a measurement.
{"formula": "Zn3I2Cl4", "space_group": "P-4m2", "property": "refractive index and optical absorption", "method": {"name": "r²SCAN with spin–orbit coupling, by independent particles, with the shift that would give HSE06's gap without the coupling, and without excitons, local fields or phonons", "program": "dft", "known_error": "In our tests it missed 15 measured gaps of compounds of Tl, Pb or Bi by 0.4 eV on average, mostly too low, and eight refractive indices were 4% too high."}, "notes": ["Each transition is smeared by 0.1 eV, which limits how well an onset is placed.", "Local fields would lower the index and the absorption most for light polarised perpendicular to its layers. In our tests on four layered semiconductors, that index less the one within the layers was 0.2 to 0.6 too high, so a large birefringence may be half the real one, and a small one many times too small or of the wrong sign.", "The onsets share the error of HSE06's gap. In our tests on 31 oxides and halides of Zn, Cd, Ga, In, Ge, Sn or Sb, HSE06's gap was nearly always narrower than the measured one, by 0.55 eV on average.", "The remaining notes are on the crystal's structure and ground state.", "The gap of a halide in r²SCAN+rVV10 is typically 25 to 35% too narrow, by our tests.", "With spin–orbit coupling a gap in r²SCAN+rVV10 is usually too narrow, so it needn't be nearer the real one than the gap without."], "caution": "Some of these results are doubtful; see the notes after them.", "structure": {"cell": {"a": 3.884, "c": 16.39}, "sites": [["Zn", "1a", 0, 0, 0], ["Zn", "2f", 0.5, 0.5, 0.3512], ["I", "2g", 0, 0.5, 0.1039], ["Cl", "2g", 0, 0.5, 0.4265], ["Cl", "2g", 0, 0.5, 0.7241]], "relaxed_in": "r²SCAN+rVV10", "starting_structure": "a calculated one from the Alexandria database"}, "values": {"refractive_index_at_long_wavelengths": 1.92, "electronic_permittivity": 3.69, "refractive_index_at_589_nm": 1.97, "refractive_index_at_589_nm_by_polarisation": {"across c": 1.97, "along c": 1.98}, "birefringence_at_long_wavelengths": 0.004, "birefringence_at_589_nm": 0.003, "abbe_number": null, "onset_of_direct_absorption_at_1_per_μm_eV": 3.47, "onset_above_band_gap_eV": 0.81, "onset_of_direct_absorption_at_10_per_μm_eV": 5.07, "direct_absorption_at_589_nm_per_μm": 0, "efficiency_of_an_ideal_solar_cell_0.5_μm_thick_by_direct_absorption_percent": 3.0}, "ground_state": {"method": "r²SCAN+rVV10", "program": "dft", "energy_above_hull_meV_per_atom": 36, "magnetic_order": "none"}, "notes_on_the_results": {"notes": ["Those differ slightly, which adds to the error of any difference between the runs, and can by itself fail a check.", "Every transition is moved up by 0.68 eV, which without the coupling would make the least direct gap 2.98 eV, as in HSE06. The coupling narrows r²SCAN's least direct gap by 0.32 eV, to 1.98 eV, which the shift makes 2.66 eV. It narrows r²SCAN's band gap by 0.12 eV, and the same change turns the 2.78 eV in HSE06 into 2.66 eV.", "Direct absorption that is under 1 per μm, but can still matter in a thick piece, begins at the least direct gap of 2.66 eV.", "The polarisations' onsets lie close together: their spread, from where one reaches 1 per μm to where all do, is 0.01 eV.", "Up to 10 eV, the mean ε₂, smoothed by 0.1 eV, has a peak of 6.0 at 7.7 eV.", "The mean index rises by 0.0428 from 656 to 486 nm, for an Abbe number of 22.8, which doesn't count, since the crystal absorbs at or near those wavelengths.", "Sunlight (AM1.5G) offers 4.4 mA/cm² above the band gap of 2.66 eV, of which a film 500 nm thick on a mirror, with no reflection at its front, absorbs 1.4. With only the radiative loss of a perfect absorber with that gap, a film's efficiency would be 3.0%.", "Without the coupling, by the same functional and shift, absorption would reach 1 per μm at 3.84 eV, which is 1.06 eV above its band gap of 2.78 eV; the spread between polarisations would be 0.52 eV; the index at 589 nm would be 1.97; the Abbe number would be 25.6; a film's efficiency would be 1.6%.", "The remaining notes are on the crystal's structure and ground state.", "The crystal's relaxation moved far from the starting structure.", "The crystal's relaxation began in space group P1 with 9 atoms in the primitive cell, and ended within 0.03 Å of the higher symmetry of space group P-4m2."]}, "run_times": {"this_property": ["r²SCAN single point, 2 runs (9 atoms): 9 s (40 k-points) and 37 s (160 k-points) on 4 vCPUs (Intel Xeon).", "r²SCAN single point with band energies, 2 runs (9 atoms, 40 k-points): 24 s (bands at 31 k-points) and 38 s (bands at 79 k-points) on 4 vCPUs (Intel Xeon).", "HSE06 single point with band energies (9 atoms, 36 k-points, bands at 5 k-points): 33 s on 16 vCPUs (Intel Xeon).", "r²SCAN+SOC single point with band energies (9 atoms, 40 k-points, with a search for the band edges over many further k-points): 17 s on 16 vCPUs (Intel Xeon).", "r²SCAN+SOC single point with independent-particle optics (9 atoms, 50 k-points, 1,350-point k-mesh for the optics, 188 bands): 9.4 min on 16 vCPUs (Intel Xeon).", "r²SCAN single point with independent-particle optics (9 atoms, 50 k-points, 1,350-point k-mesh for the optics, 94 bands): 54 s on 16 vCPUs (AMD EPYC).", "r²SCAN single point with independent-particle optics (9 atoms, 64 k-points, 45 empty bands, k·p interpolation between the k-points): 8.0 min on 4 vCPUs (Intel Xeon).", "Together these used 3.6 vCPU-hours."]}}